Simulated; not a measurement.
{"formula": "Y4Se3S2", "space_group": "C2/m", "property": "Bader charges", "method": {"name": "r²SCAN+rVV10, with Bader's analysis of the density", "program": "our DFT code", "known_error": "In our tests on over 100 crystals, our DFT code's and VASP's mean charges of an element differed by 0.01 e in the median, and by about 0.3 e at most, in perchlorates, where our DFT code's match a calculation with all the electrons."}, "notes": ["Sites are numbered by element in the order of the structure's list, and are given only where an element's atoms differ by 0.05 e or more.", "A Bader charge is not an oxidation state: in a salt it's usually smaller, and in an alloy it also counts how the atoms share the space.", "Our own script averages the atoms' charges, and gives any maximum of the density on a bond between two like atoms of a non-metal or metalloid to those atoms.", "Electrons between the atoms, as in an electride, count as an atom's unless the density has a maximum there."], "values": {"mean_charges_e": {"Y": 1.84, "Se": -1.51, "S": -1.42}, "charges_of_unlike_sites_e": {"Y1": 1.89, "Y2": 1.8, "Se1": -1.62, "Se2": -1.46}, "mean_basin_volumes_Å3": {"Y": 15.3, "Se": 33.6, "S": 32.4}}, "structure": {"cell": {"a": 13.355, "b": 4.028, "c": 9.906, "beta": 121.43}, "sites": [["Y", "4i", 0.2072, 0, 0.3132], ["Y", "4i", 0.4055, 0, 0.1073], ["Se", "2a", 0, 0, 0], ["Se", "4i", 0.1928, 0, 0.7913], ["S", "4i", 0.3916, 0, 0.6096]], "relaxed_in": "r²SCAN+rVV10", "starting_structure": "a calculated one from the Alexandria database"}, "ground_state": {"method": "r²SCAN+rVV10", "program": "our DFT code", "energy_above_hull_meV_per_atom": 36, "magnetic_order": "none"}, "run_times": {"this_property": ["Our DFT code, r²SCAN+rVV10 single point with Bader charges (9 atoms, 400 k-points): 13 s on 16 vCPUs (AMD EPYC)."]}}